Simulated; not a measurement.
{"formula": "GdVO4", "space_group": "I4_1/amd", "property": "the elastic constants, and the bulk, shear and Young's moduli, in a hybrid", "method": {"name": "small strains in a hybrid, starting from the crystal as relaxed in r²SCAN0", "program": "dft", "run_in": "r²SCAN0", "as_run": ["The DFT code strained the relaxed crystal in r²SCAN0. Its stresses aren't corrected for its coarse k-mesh, since we make no such correction for a magnetic insulator."], "in_general": "The crystal is strained slightly along each independent direction, in the hybrid that relaxed it and its own magnetic order. Each cell's atoms are relaxed on a coarse k-mesh, and r²SCAN's change of stress on a fine one corrects for that, except in a magnetic or correlated insulator, or where a strain nearly closes r²SCAN's gap. The moduli are Hill's means at 0 K. The DFT code relaxes the crystal and each strained cell's atoms, and gives the stresses. Our own scripts combine them and fit the constants."}, "notes": ["The DFT code strained the relaxed crystal in r²SCAN0. Its stresses aren't corrected for its coarse k-mesh, since we make no such correction for a magnetic insulator."], "caution": "Some of these results are doubtful; see the notes after them.", "structure": {"origin_choice": 2, "cell": {"a": 7.187, "c": 6.314}, "sites": [["Gd", "4a", 0, 0.75, 0.125], ["V", "4b", 0, 0.25, 0.375], ["O", "16h", 0, 0.0689, 0.2044]], "relaxed_in": "r²SCAN0", "starting_structure": "a measured one from the Crystallography Open Database"}, "values": {"bulk_modulus_in_GPa": 140, "shear_modulus_in_GPa": 52, "Young's_modulus_in_GPa": 138}, "notes_on_the_results": {"notes": ["Elastic constants in GPa (atoms relaxed under strains of about 1%, x along a and y in the plane of a and b): C₁₁ = 253, C₁₂ = 45.3, C₁₃ = 88.7, C₃₃ = 335, C₄₄ = 49.4, C₆₆ = 14.9.", "A polycrystal, by Hill's mean: bulk modulus 140 GPa, shear modulus 51.6 GPa, Young's modulus 138 GPa, Poisson's ratio 0.34. The crystal is so anisotropic that the mean is only a rough guide, since Reuss's and Voigt's bounds put the shear modulus between 39.2 and 64.0 GPa."]}, "run_times": {"this_calculation": ["r²SCAN0 relaxation in a fixed cell for the elastic constants, 5 runs (12 atoms, 3×3×3 k-mesh, spin-polarised): from 25 s (4 steps) to 42 s (6 steps) on 16 vCPUs (AMD EPYC), summing to 2.6 min."]}}